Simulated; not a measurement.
{"formula": "La2Hf2O7", "space_group": "Cmc2_1", "property": "lattice thermal conductivity", "of": {"temperature_K": 300}, "method": {"name": "harmonic phonons by finite displacements in r²SCAN", "program": "Our DFT code for the forces and phonopy 4.13 for the interpolation, with our own scripts for the force constants and sums", "known_error": "In our tests of r²SCAN, 11 of 136 crystals with a measured structure had an imaginary mode, and in 7 crystals whose lowest mode was at 20i to 73i cm⁻¹, VASP's lay within 9 cm⁻¹ of it."}, "notes": ["Wavevectors q are in the reciprocal axes of the conventional cell.", "The values leave out spin–orbit coupling.", "The remaining notes are on the crystal's structure and ground state.", "The gap in r²SCAN is typically 20 to 30% too narrow, by our tests."], "structure": {"cell": {"a": 4.076, "b": 27.328, "c": 5.754}, "sites": [["La", "4a", 0, 0.0572, 0], ["La", "4a", 0, 0.215, 0.4316], ["Hf", "4a", 0, 0.3418, 0.4513], ["Hf", "4a", 0, 0.446, 0.9676], ["O", "4a", 0, 0.0426, 0.4453], ["O", "4a", 0, 0.1495, 0.9508], ["O", "4a", 0, 0.2842, 0.6791], ["O", "4a", 0, 0.2911, 0.1886], ["O", "4a", 0, 0.39, 0.7403], ["O", "4a", 0, 0.4104, 0.2729], ["O", "4a", 0, 0.4866, 0.6432]], "relaxed_in": "r²SCAN", "starting_structure": "a guess, made by putting other elements into another crystal's structure, and relaxing or resizing it with learned potentials"}, "values": {"conductivity_W_per_m_K": null}, "ground_state": {"method": "r²SCAN", "program": "our DFT code", "energy_above_hull_meV_per_atom": 64, "magnetic_order": "none"}, "notes_on_the_results": {"notes": ["No conductivity was calculated, since the Boltzmann equation needs every phonon to be real.", "There are imaginary modes at 2 of the 6 wavevectors that were calculated. The lowest calculated mode is 99i cm⁻¹ at q = (1/2, 1/2, 0). It has 87% of its kinetic energy on O and 12% on La. O moves furthest. So the crystal would distort at 0 K, unless zero-point motion prevents it. Heat can make such a structure stable, which harmonic phonons can't show.", "The remaining notes are on the crystal's structure and ground state.", "The crystal lies 64 meV per atom above another structure of this formula, one from the Materials Project in space group Fd-3m."]}, "run_times": {"this_property": ["Our DFT code, r²SCAN single point (22 atoms, 48 k-points): 30 s on 4 vCPUs (AMD EPYC).", "Our DFT code, r²SCAN single point, 176 runs: from 14 s (22 atoms, 48 k-points) to 57 s (44 atoms, 24 k-points) on 16 vCPUs (AMD EPYC), summing to 92 min.", "Our DFT code, r²SCAN DFPT permittivity and Born charges with their ground state (22 atoms, 40 k-points, further k-points of its own for the field's response): 27 s on 16 vCPUs (AMD EPYC).", "phonopy, phonon spectrum and thermal properties from given force constants (22 atoms): 15 s on 4 vCPUs (Intel Xeon).", "phonopy, phonon density of states from given force constants (22 atoms): 5 s on 4 vCPUs (Intel Xeon).", "Together these used 25 vCPU-hours."]}}